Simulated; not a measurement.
{"formula": "Mn5ON4", "space_group": "Immm", "property": "electric field gradients and quadrupole couplings", "method": {"name": "r²SCAN", "program": "dft", "known_error": "In our tests on 74 crystals, none a known magnet or with a U, 83 quadrupole couplings lay typically 10% from the measured ones, but small ones can be far off, and in four salts with nearly degenerate d orbitals Fe's Mössbauer splittings were mostly 1.6 to 3 times too large."}, "notes": ["The gradients are those of the magnetic state, whose order, uneven filling of the orbitals or slight distortion can give a site a gradient or an asymmetry that the structure's symmetry forbids. An NQR line leaves out the hyperfine field of that order, which would split it.", "The remaining notes are on the crystal's structure and ground state.", "r²SCAN can give a metal moments that are too large, or that the real one lacks, and can choose the wrong order.", "r²SCAN's large moments on Mn made several metals' volumes over 5% too large in our tests."], "caution": "Some of these results are doubtful; see the notes after them.", "structure": {"cell": {"a": 2.98, "b": 4.256, "c": 14.968}, "sites": [["Mn", "2a", 0, 0, 0], ["Mn", "4i", 0, 0, 0.199], ["Mn", "4i", 0, 0, 0.3925], ["O", "2d", 0.5, 0, 0.5], ["N", "4j", 0.5, 0, 0.1016], ["N", "4j", 0.5, 0, 0.2968]], "relaxed_in": "r²SCAN", "starting_structure": "a guess, made by putting other elements into another crystal's structure, and relaxing or resizing it with learned potentials"}, "values": {"sites": null}, "ground_state": {"method": "r²SCAN", "program": "dft", "energy_above_hull_meV_per_atom": 25, "magnetic_order": "antiferromagnetic"}, "notes_on_the_results": {"notes": ["The gradients are for atoms at rest. Vzz is the tensor's principal value of largest size, in 10²¹ V/m², and η its asymmetry. C_Q is the size of eQVzz/h, for ⁵⁵Mn, which has spin 5/2 and Q = +330 mb (Stone, IAEA, INDC(NDS)-0833, 2021). A site's number counts its element's sites in the structure's order. None is given as a value, since a gradient at Mn didn't settle.", "At Mn1, Vzz = −0.56 towards a neighbouring N and η = 0.41, so ⁵⁵Mn has C_Q = 4.48 MHz and its highest NQR line at 1.31 MHz. A coarser mesh of k-points changes it by 16%.", "The gradient at Mn2 didn't settle, since its Vzz of about −0.29 changes by 0.07 on a coarser mesh of k-points.", "At Mn3, Vzz = +0.61 along its bonds to N and O and η = 0.96, so ⁵⁵Mn has C_Q = 4.86 MHz and its highest NQR line at 1.29 MHz. A coarser mesh of k-points changes it by 10%.", "By Löwdin's projections, Mn1's d orbitals hold 5.28 electrons, and dxy + dx²−y² − (dxz + dyz)/2 − dz² is +0.03, with z along the axis of Vzz; Mn3's d orbitals hold 5.31 electrons, and dxy + dx²−y² − (dxz + dyz)/2 − dz² is +0.01, with z along the axis of Vzz. These counts move charge from anions to cations, so they compare only between sites with like neighbours, and to about 0.03 electron. A positive imbalance makes Vzz more positive, but uneven p orbitals, which aren't counted, often outweigh it.", "Vzz at other sites: O +1.02, N1 +0.30 (with η = 0.88, so of unsure sign), N2 −0.34.", "At another element's site that isn't called unsure, a coarser mesh of k-points may change the gradient by up to a quarter, or by 0.04 × 10²¹ V/m² where it is small.", "The remaining notes are on the crystal's structure and ground state.", "In its magnetic order, a distortion strains the crystal by up to 0.6% and shifts atoms by up to 0.02 Å, which is averaged out in the structure that is given."]}, "run_times": {"this_property": ["r²SCAN single point with electric field gradients, 2 runs (20 atoms, spin-polarised): 53 s (540 k-points) and 2.1 min (1,152 k-points) on 16 vCPUs (AMD EPYC).", "r²SCAN single point (20 atoms, 540 k-points, spin-polarised): 72 s on 16 vCPUs (AMD EPYC).", "Together these used 67 vCPU-minutes."]}}